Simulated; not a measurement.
{"formula": "LaRu2B6", "space_group": "Immm", "property": "optical response and colour of a metal", "method": {"name": "r²SCAN", "program": "dft", "known_error": "In our tests on 21 metals, its reflectance near 633 nm missed the measured one by 4 percentage points in the median, but by 19 to 28 in copper, TiN and AuAl₂, and in an earlier test by 38 in VN."}, "notes": ["The spectrum is that of independent particles, without local fields or spin–orbit coupling. The free electrons' damping isn't calculated, but taken as 0.1 eV. The transitions between bands are smeared by 0.1 eV, and their lifetimes, which would smooth peaks and dips, are left out.", "A reflectance is a flat surface's at normal incidence, and the colour is that of its mirror reflection in daylight. They and ε are means over polarisations. The film is free-standing and has that mean ε, and the sunlight is AM1.5G. The sphere is far smaller than the wavelength, and a value for a range is a mean over photon energy.", "r²SCAN misplaces the f levels of La, so the transitions from or to them are unreliable.", "The lowest plasmon is taken as the first energy at which ε₁ rises through zero with an ε₂ under 2, or under 5 if that zero is sharp. The strongest peak of energy loss can lie far higher. Over 8 eV ε₁ often grazes zero, so the plasmon can be many eV wide, and another zero could have counted. Its energy hasn't been tested against measurement."], "values": {"unscreened_plasma_energy_of_free_electrons_eV": 3.84, "least_unscreened_plasma_energy_over_polarisations_eV": 3.18, "polarisation_of_plasmon_and_onset": "along a", "lowest_plasmon_eV": 16.75, "interband_onset_eV": null, "reflectance_percent": {"450 nm": 41, "550 nm": 52, "633 nm": 54, "650 nm": 54}, "permittivity_at_633_nm": {"ε1": 0.92, "ε2": 22}, "interband_ε2": {"0.5 eV": 44, "0.75 eV": 36, "1 eV": 34, "1.25 eV": 26, "1.5 eV": 22, "2 eV": 22, "3 eV": 12, "5 eV": 9.9}, "colour_CIELAB": {"L*": 77, "a*": -2, "b*": 10, "C*": 10}, "sunlight_absorbed_by_an_opaque_piece_percent": 46, "daylight_through_a_10_nm_film_percent": 26, "width_of_hyperbolic_range_eV": 0.0, "absorption_of_a_small_sphere_in_water_um2_per_um3": {"400 to 700 nm": 16, "700 to 1350 nm": 5.4}, "mean_interband_ε2_from_800_to_2500_nm": 32}, "structure": {"cell": {"a": 3.323, "b": 6.56, "c": 8.519}, "sites": [["La", "2a", 0, 0, 0], ["Ru", "4j", 0.5, 0, 0.3399], ["B", "4h", 0, 0.1418, 0.5], ["B", "8l", 0, 0.2357, 0.3071]], "relaxed_in": "r²SCAN", "starting_structure": "a calculated one from the Alexandria database"}, "ground_state": {"method": "r²SCAN", "program": "dft", "energy_above_hull_meV_per_atom": 108, "magnetic_order": "none"}, "notes_on_the_results": {"notes": ["The free electrons' plasma energy is 3.84 eV (4.8 along a, 3.4 along b and 3.2 along c). The plasmon is given for light polarised along a, where the crystal conducts best. That polarisation's ε₁ first rises through zero at 1.50 eV, but with an ε₂ of 15 that is too damped to count as a plasmon. The lowest zero that is sharp, or has little loss, is the plasmon at 16.75 eV.", "For light polarised along a, the ε₂ of the transitions between bands is already over 1 at 0.3 eV, the lowest energy that is looked at, so no onset is given. A clear window, in which it stays under 1 just above the plasmon, is looked for only where the plasmon lies under 5 eV.", "At 633 nm, by axis, ε is 2.1 + 13i along a, −2.7 + 19i along b and 3.4 + 34i along c. Depending on the polarisation, it reflects 45% along a, 56% along b and 60% along c, a contrast of 16 points by the unrounded values.", "The absorption of a small sphere of it in water has no strong, clear peak between 0.5 and 5 eV, but rises to 41 μm² per μm³ by 5 eV. The sphere's plasmon needs ε₁ near −3.5 and a small ε₂.", "From 1.57 eV to 2.92 eV, ε₁ is negative for one polarisation and positive for another, and that is the widest of several such stretches. But to count as hyperbolic it has to be larger in size than ε₂ in both, and no such range is 0.05 eV wide. Within that stretch it comes nearest at 2.44 eV, where ε is 5.5 + 9.6i along a, −2.4 + 13i along b and −7.4 + 14i along c."]}, "run_times": {"this_property": ["r²SCAN single point with independent-particle optics (9 atoms, 640 k-points, 160-point k-mesh for the optics, 86 bands, k·p interpolation between the k-points): 60 s on 4 vCPUs (Intel Xeon)."]}}